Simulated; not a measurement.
{"formula": "Cs2NaMoCl6", "space_group": "Fm-3m", "property": "magnetic ordering temperature, exchange couplings and magnons", "method": {"name": "r²SCAN+U+rVV10 (U = 2.7 eV on Mo) fit to collinear orders' energies, with a classical Monte Carlo", "program": "The DFT code and UppASD 6.0.2", "known_error": "On oxides and fluorides with a U it was mostly too low, and came within a quarter of the measured ordering temperature for 7 of 9 in our first test but only 1 of 11 in a second, where it gave 0.1 to 2 times the measured one, and it was far too high for a ferromagnetic iodide."}, "notes": ["The couplings are from the energies of collinear orders, with the relaxed crystal held. 8 runs were made, in cells of up to 40 atoms. The k-meshes have 9 to 27 points.", "The Curie–Weiss temperature is much rougher than an ordering temperature, and can have the wrong sign where couplings compete.", "A coupling's neighbours are the number of such pairs that an atom of its first site has, on average.", "With the same couplings, quantum spins S would have mean-field and Curie–Weiss temperatures (S + 1)/S times as large as these classical ones.", "With a U the couplings and magnons may still be too strong. Classical spins order too low, which can hide that in the temperature.", "The remaining notes are on the crystal's structure and ground state.", "r²SCAN+U+rVV10 can choose the wrong magnetic order, or give one to a crystal that really has none."], "caution": "Some of these results are doubtful; see the notes after them.", "values": {"neel_temperature_K": null, "mean_field_temperature_K": 4.1, "curie_weiss_temperature_K": -12, "model_keeps_the_order": true, "magnon_bandwidth_meV": 1.4, "fastest_magnon_speed_km_per_s": 1.1, "mean_spins_with_what_they_induce_μB": {"Mo": 3.0}, "chief_couplings": [{"pair": "Mo–Mo", "distance_Å": 7.33, "neighbours": 12, "spins": "67% opposed", "J_meV": -0.26}]}, "structure": {"cell": {"a": 10.371}, "sites": [["Cs", "8c", 0.25, 0.25, 0.25], ["Na", "4a", 0, 0, 0], ["Mo", "4b", 0.5, 0.5, 0.5], ["Cl", "24e", 0.2618, 0, 0]], "relaxed_in": "r²SCAN+U+rVV10 (U = 2.7 eV on Mo)", "starting_structure": "a calculated one from the Materials Project"}, "ground_state": {"method": "r²SCAN+U+rVV10", "program": "dft", "energy_above_hull_meV_per_atom": 0, "magnetic_order": "antiferromagnetic"}, "notes_on_the_results": {"notes": ["They are fitted to E = −Σ J e·e over pairs of unit vectors, so a positive J favours parallel spins. There is 1 coupling, out to 7.3 Å, which takes in those of longer bonds. The fit misses the energies by 0.00 meV per spin, where those energies span 2.1 meV per spin.", "All of one atom's couplings add up to: Mo +1.06 meV. In such a sum each counts as positive where it favours this order. In the model, parallel spins lie 2.1 meV per spin above this order, with the structure held.", "In the model this order is stable against every small turn, so no spiral, canting or other order lies lower.", "In a classical Monte Carlo (UppASD) it orders at 1.3 K, against 4.1 K in mean field. In two directions or three the order has next to no stiffness against a slow twist, since its couplings are weak there, or cancel. The Monte Carlo's figure then rests on what little holds the order together, and on the shape of the sample that was simulated, so it isn't given as a value. Whether and where the real crystal orders would also depend on quantum fluctuations and on the anisotropy, which is left out.", "The magnons are from linear spin-wave theory without anisotropy. The long waves' speed in the slowest direction couldn't be settled.", "The remaining notes are on the crystal's structure and ground state.", "The gap in r²SCAN+U+rVV10 may be too narrow, but a U on Mo or W can also open a gap in a crystal that is really a metal."]}, "run_times": {"this_property": ["r²SCAN+U+rVV10 single point, 4 runs (20 atoms, spin-polarised): from 19 s (25 k-points) to 29 s (3×3×3 k-mesh) on 4 vCPUs (Intel Xeon), summing to 1.7 min.", "r²SCAN+U+rVV10 single point, 4 runs (40 atoms, spin-polarised): from 20 s (9 k-points) to 34 s (18 k-points) on 16 vCPUs (Intel Xeon), summing to 1.8 min.", "UppASD, classical Heisenberg Monte Carlo temperature scan with the model's ground state and spin waves (2 spins and 12 couplings per cell, supercells of some thousands of spins): 24 s on 16 vCPUs (AMD EPYC).", "Together these used 42 vCPU-minutes."]}}